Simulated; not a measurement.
{"formula": "La2ZnTiO6", "space_group": "P2_1/c", "property": "point defect", "of": {"defect": "Nb on Ti's site"}, "method": {"name": "HSE06 supercell at one k-point, with the atoms held where r²SCAN left them after a search in PBEsol, and corrected for its size", "program": "VASP 6.6.1, with our DFT code for the band gap and the permittivities, and pydefect 0.10.1 for the correction", "known_error": "Twenty donors' levels were 0.13 eV from measured ones on average, but the eight deeper than 0.1 eV were 0.3 off and the worst 1.2."}, "notes": ["Charges from +1 to −1 were calculated, in a supercell of 80 atoms whose images lie 11.1 Å apart. There, at one mean-value k-point, away from Γ, VASP relaxed eight defect structures with PBEsol, and then, with r²SCAN, the best at each charge that the defect held. A relaxation stops, often at its first step in the second functional, once it is predicted to gain under 4 meV more in the first or 8 meV in the second, and that gain is counted. One that runs out of steps may have up to 50 meV left. The size correction (after Kumagai and Oba) uses a static permittivity of 37 to 40 by axis.", "Only the nearest neighbours are listed, so longer bonds may be left out.", "In such a compound of Ti, HSE06's gap may be too wide as well as too narrow, and the levels' depths err with it.", "The remaining notes are on the crystal's structure and ground state.", "In a wide-gap oxide of Ti, V, Nb, Ta, Mo or W, the gap in r²SCAN is typically 0 to 15% below the measured edge of absorption, by our tests."], "caution": "Some of these results are doubtful; see the notes after them.", "structure": {"cell": {"a": 5.568, "b": 5.629, "c": 9.651, "beta": 125.17}, "sites": [["La", "4e", 0.2572, 0.0387, 0.7492], ["Zn", "2a", 0, 0, 0], ["Ti", "2d", 0.5, 0, 0.5], ["O", "4e", 0.1773, 0.0205, 0.2588], ["O", "4e", 0.2628, 0.7023, 0.0421], ["O", "4e", 0.3433, 0.2192, 0.0446]], "relaxed_in": "r²SCAN", "starting_structure": "a measured one from the Crystallography Open Database"}, "values": {"host_band_gap_eV": 4.69, "stable_charges": [1, 0], "further_charges_may_be_stable": true, "transition_levels": [{"charges": "+1/0", "above_valence_band_eV": 3.76, "below_conduction_band_eV": 0.93}]}, "ground_state": {"method": "r²SCAN", "program": "our DFT code", "energy_above_hull_meV_per_atom": 0, "magnetic_order": "none"}, "notes_on_the_results": {"notes": ["VASP then ran HSE06 on two of the defect's structures and on the perfect cell, with the atoms held. Those are the states that were stable in r²SCAN or might become so, with any other spin that lay lowest in PBEsol but that neither of the two could hold, and the hybrid hasn't tested any other charge. The valence-band top is the perfect cell's highest level, moved by r²SCAN's step from its k-point to the true top, and the gap of 4.7 eV is HSE06's by our DFT code.", "As the Fermi level rises through the gap, the defect's charge goes from +1 to 0. (+1/0) lies 3.76 eV above the valence-band top and 0.93 eV below the conduction-band bottom. No negative state was found to be stable in the gap.", "Counting from the valence-band top, the study from r²SCAN's energies, in the same gap, has (+1/0) at 3.86 eV.", "At a charge of +1, it has 6 O at 2.00 Å, where Ti had 6 O at 1.96 Å. At a charge of 0, with one unpaired electron and 83% of the atoms' spin on one Nb, it has 6 O at 2.05 Å, where Ti had 6 O at 1.96 Å.", "Where Nb has a partly filled d or f shell, its levels are less sure, since its structures and spins come from semilocal functionals, and a hybrid too can misplace such a shell. At a charge of −1 the extra electrons spread widely from each of the search's usual starting structures that settled in PBEsol, whose conduction band lies too low. A DX centre isn't ruled out."]}, "run_times": {"this_property": ["Our DFT code, r²SCAN single point (20 atoms, 36 k-points): 17 s on 4 vCPUs (AMD EPYC).", "Our DFT code, HSE06 single point with band energies (20 atoms, 24 k-points, bands at 5 k-points): 2.1 min on 16 vCPUs (AMD EPYC).", "Our DFT code, r²SCAN single point with band energies (20 atoms, 72 k-points, bands at 4 k-points): 25 s on 4 vCPUs (AMD EPYC).", "Our DFT code, r²SCAN DFPT Γ-point phonons, permittivity and Born charges with their ground state (20 atoms, 36 k-points, further k-points of its own for the field's response): 48 s on 16 vCPUs (AMD EPYC).", "pydefect, finite-size charge corrections, 9 runs: 2 to 5 s each on 4 vCPUs, summing to 28 s.", "Its runs, timed or not, include those on the perfect crystal, and the semilocal search for the defect's structures."]}}